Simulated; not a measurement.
{"formula": "AgInO2", "space_group": "R-3m", "property": "vacancy", "of": {"defect": "O vacancy", "charge": 0}, "method": {"name": "r²SCAN supercell, relaxed in a fixed cell", "program": "dft", "known_error": "In 25 pure metals the vacancy's energy was 0.3 eV from the measured one on average and up to 1.1 eV off, and O's in twelve oxides 0.8 eV and up to 1.9; no alloy or metallic compound was checked, and of magnetic compounds only two oxides, whose O vacancies were 0.3 and 0.9 eV too high."}, "notes": ["It is in a supercell of 72 atoms that repeats every 10.4 Å.", "In the compound the chemical potential of O is at most its element's, and wherever it is lower, the vacancy costs less by as much.", "Only the neutral defect was calculated, though in a crystal with a gap a charged one may cost less.", "The remaining notes are on the crystal's structure and ground state.", "r²SCAN puts Cu's and Ag's filled d levels too high, so such a compound's gap is typically 0.8 to 1.5 eV too narrow, and can close."], "values": {"formation_energy_with_its_atom_put_in_its_element_eV": 3.48, "the_same_with_no_atom_moved_eV": 3.79, "element_as": "O₂ molecules", "change_of_net_moment_muB": 0.0}, "structure": {"cell": {"a": 3.284, "c": 18.951}, "sites": [["Ag", "3a", 0, 0, 0], ["In", "3b", 0, 0, 0.5], ["O", "6c", 0, 0, 0.11]], "relaxed_in": "r²SCAN", "starting_structure": "a measured one from the Crystallography Open Database"}, "ground_state": {"method": "r²SCAN", "program": "dft", "energy_above_hull_meV_per_atom": 0, "magnetic_order": "none"}, "notes_on_the_results": {"notes": ["Relaxing moves the nearest atoms: 1 Ag by 0.48 Å inwards; 3 In by 0.03 Å inwards on average. The distances that shorten by 0.4 Å or more, to under 3.6 Å, are 3 Ag–In from 3.68 to 3.23 Å.", "The crystal's gap in r²SCAN is 0.73 eV, and the vacancy leaves 2.0 electrons in it, about 0.2 eV above the valence band.", "A learned potential (PET-OMat) gave DFT its first guess, and found no other low minimum by pushing the atoms around this vacancy. From the undistorted crystal, DFT reached the same energy."]}, "run_times": {"this_property": ["The learned potential PET-OMat, relaxations of a supercell with a vacancy (71 atoms, 1 defect position): 29 s on 16 vCPUs (Intel Xeon).", "r²SCAN relaxation in a fixed cell, 3 runs (12 k-points): from 2.6 min (71 atoms, 4 steps) to 5.3 min (71 atoms, 6 steps) on 16 vCPUs, summing to 13 min.", "r²SCAN single point, 6 runs (71 atoms): from 50 s (12 k-points) to 5.5 min (12 k-points, spin-polarised) on 16 vCPUs, summing to 17 min.", "r²SCAN single point, 2 runs (4 atoms): 10 s (216 k-points) and 14 s (864 k-points) on 4 vCPUs.", "Together these used 8.1 vCPU-hours.", "Its runs, timed or not, include those on the perfect crystal, but not any shared ones behind its element's energy."]}}